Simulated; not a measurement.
{"series": "On the (111) face of a bixbyite oxide, a metal atom takes 1 CH₃COO", "what_changes": "the compound", "about": "These values are gathered from the members' own records, and the series may have further members that aren't given here. A pair of members is compared in the methods that have both. The methods disagree on it if two put it in opposite orders, each by more than any stated margin, and it's otherwise too close to tell if one is within that margin. Signs are counted likewise. A percentage is null where the mean size is within the margin. Agreement between methods doesn't show that they're right.", "quantities": [{"quantity": "the energy to take up the last ligand from its acid, in eV", "methods_and_checks": ["A model of a step in thermal atomic layer etching. Materials and reagents are varied systematically, so this pair needn't be a known or workable etch. Each value is the energy of its equation's right side less the left, so a large positive one is a very unfavourable step. What isn't in square brackets is a gas. Each gas is the one written molecule, though some would condense or form dimers, as those of Al and Ga do strongly. Plane-wave PAW DFT, with no zero-point terms. Learned potentials proposed the structures, r²SCAN+rVV10 converged them, and any other method is a single point on those. RPBE has no dispersion term, so can put a state that dispersion binds, as it does a large adsorbed molecule, far too high. This sort missed our check against whether acetylacetone etches oxide powders continuously, a little or not at all, which tests only an order. Over 9 cases, the energy of an atom's whole removal from one flat face in r²SCAN+rVV10 put 7 of 20 like pairs (35%) in the measured order, where the mark was 75% and chance gives 50%. So these energies alone don't tell which oxides an acid etches. No other acid was tested. Split afterwards, 4 of 6 pairs of one valence were right, but only 3 of the other 14. The likely reason is that these energies lack the entropy of the gas that is used up, and so favour a metal that takes more ligands. With two or more ligands on the atom, one search alone can miss a far lower form. "], "members": [{"member": "In₂O₃", "note": "[surface] + CH₃COOH → [In with 1 CH₃COO, 1 H]. By a learned potential, the surface with 1 CH₃COO on its In atom and 1 H on its O atoms is metastable by about 0.4 eV.", "r²SCAN+rVV10": -2.26, "HSE06-D3(BJ)": -2.17, "rev-vdW-DF2": -1.79, "RPBE": -1.01, "ωB97M-V": -2.3}, {"member": "Sc₂O₃", "note": "[surface] + CH₃COOH → [Sc with 1 CH₃COO, 1 H]. By a learned potential, the surface with 1 CH₃COO on its Sc atom and 1 H on its O atoms is metastable by about 0.6 eV.", "r²SCAN+rVV10": -2.39, "HSE06-D3(BJ)": -2.42, "rev-vdW-DF2": -2.07, "RPBE": -1.29, "ωB97M-V": -2.49}, {"member": "Y₂O₃", "note": "[surface] + CH₃COOH → [Y with 1 CH₃COO, 1 H]. With 1 CH₃COO, 1 of the surface's own O has changed site. That state's energy includes this, on which the methods can differ much. By a learned potential, the surface with 1 CH₃COO on its Y atom and 1 H on its O atoms is metastable by about 0.6 eV.", "r²SCAN+rVV10": -2.82, "HSE06-D3(BJ)": -2.76, "rev-vdW-DF2": -2.55, "RPBE": -1.81, "ωB97M-V": -2.94}], "agreement": {"margin": 0.03, "all methods but RPBE": {"on_each_member's_sign": {"agree": 3, "disagree": 0}, "on_each_pair's_order": {"agree": 3, "disagree": 0}}, "all methods": {"on_each_member's_sign": {"agree": 3, "disagree": 0}, "on_each_pair's_order": {"agree": 3, "disagree": 0}}, "HSE06-D3(BJ) against r²SCAN+rVV10": {"on_each_member's_sign": {"agree": 3, "disagree": 0}, "on_each_pair's_order": {"agree": 3, "disagree": 0}, "mean_difference": 0.04, "mean_absolute_difference_as_percent_of_the_mean_size": 2.4, "mean_absolute_difference_in_changes_between_members_as_percent_of_their_mean_size": 21.4}, "rev-vdW-DF2 against r²SCAN+rVV10": {"on_each_member's_sign": {"agree": 3, "disagree": 0}, "on_each_pair's_order": {"agree": 3, "disagree": 0}, "mean_difference": 0.353, "mean_absolute_difference_as_percent_of_the_mean_size": 14.2, "mean_absolute_difference_in_changes_between_members_as_percent_of_their_mean_size": 35.7}, "ωB97M-V against r²SCAN+rVV10": {"on_each_member's_sign": {"agree": 3, "disagree": 0}, "on_each_pair's_order": {"agree": 3, "disagree": 0}, "mean_difference": -0.0867, "mean_absolute_difference_as_percent_of_the_mean_size": 3.5, "mean_absolute_difference_in_changes_between_members_as_percent_of_their_mean_size": 14.3}, "RPBE against r²SCAN+rVV10": {"on_each_member's_sign": {"agree": 3, "disagree": 0}, "on_each_pair's_order": {"agree": 3, "disagree": 0}, "mean_difference": 1.12, "mean_absolute_difference_as_percent_of_the_mean_size": 45.0, "mean_absolute_difference_in_changes_between_members_as_percent_of_their_mean_size": 42.9}}}]}